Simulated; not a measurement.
{"formula": "SrTcO4F", "space_group": "C2/m", "property": "band gap", "method": {"name": "HSE06, without phonons or spin–orbit coupling, but for the values that name the coupling", "program": "dft"}, "notes": ["Coordinates of k are in the reciprocal axes of the conventional cell."], "values": {"band_gap_eV": 4.65, "gap_type": "indirect", "valence_top_at": "zone-boundary point k = (0.5, 0.5, 0)", "conduction_bottom_at": "zone-boundary point k = (0, 0, 0.5)", "least_direct_gap_eV": 4.71, "least_direct_gap_at": "zone-boundary point k = (0, 0, 0.5)", "band_gap_with_spin_orbit_eV": 4.65}, "structure": {"cell": {"a": 9.584, "b": 7.924, "c": 7.254, "beta": 104.13}, "sites": [["Sr", "4i", 0.1909, 0, 0.1281], ["Tc", "4i", 0.3503, 0, 0.7305], ["O", "4i", 0.2522, 0, 0.5008], ["O", "4i", 0.4711, 0, 0.2663], ["O", "8j", 0.1849, 0.3249, 0.1482], ["F", "4i", 0.0395, 0, 0.825]], "relaxed_in": "r²SCAN", "starting_structure": "a calculated one from the Alexandria database"}, "ground_state": {"method": "r²SCAN", "program": "dft", "energy_above_hull_meV_per_atom": 80, "band_gap_eV": 3.36, "magnetic_order": "none"}, "notes_on_the_results": {"notes": ["Spin–orbit coupling doesn't change the gap in r²SCAN on this structure, and so is taken not to change HSE06's."], "on_the_method": {"known_error": "In our tests on 35 oxides of early transition metals to which it gave over 4 eV, HSE06's gap was always wider than the measured one, mostly an edge of absorption, by 1.0 eV on average."}}, "run_times": {"this_property": ["HSE06 single point with band energies (14 atoms, 18 k-points, bands at 4 k-points): 7 s on 16 vCPUs (AMD EPYC).", "r²SCAN+SOC single point with band energies (14 atoms, 45 k-points, with a search for the band edges over many further k-points): 18 s on 16 vCPUs (Intel Xeon).", "Together these used 6.7 vCPU-minutes.", "Of these, the runs added for a study of the band edges with spin–orbit coupling (methods run: r²SCAN+SOC) used 4.8 vCPU-minutes.", "A calculation may also rest on runs that weren't added for it."]}}